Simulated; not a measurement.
{"formula": "YO(OH)", "space_group": "P2_1/m", "property": "dielectric response", "method": {"name": "r²SCAN perturbation theory, at 0 K", "program": "dft", "known_error": "In our tests against measurements, in r²SCAN, electronic permittivities of main-group and closed-shell compounds were typically 4% too high (65 crystals), but no tested crystal was molecular or hydrogen-bonded."}, "notes": ["Harmonic stretches of bonds to H lie several per cent above the real ones.", "The indices and the reflectance, at normal incidence, hold well below the gap and above the vibrations, and the polarisability is by Clausius and Mossotti's relation. A single permittivity is a mean over directions, and the single index and the reflectance follow from the mean electronic permittivity. The principal indices are listed lowest first, and the birefringence is their spread.", "Tensors have x along a and y in the plane of a and b, and a Born tensor is that of the atom at its site's listed position, with a row for each direction of the field. An element's sites are numbered in the structure's order.", "The listed frequencies are harmonic, at Γ and transverse, with each degenerate set given once. Stability away from Γ wasn't calculated.", "The remaining notes are on the crystal's structure and ground state.", "The gap in r²SCAN is typically 20 to 30% too narrow, by our tests."], "caution": "Some of these results are doubtful; see the notes after them.", "values": {"static_permittivity": null, "electronic_permittivity": 3.48, "ionic_permittivity": null, "refractive_index": 1.87, "principal_refractive_indices": [1.823, 1.884, 1.891], "birefringence": 0.069, "reflectance_below_the_gap": 0.091, "electronic_polarisability_Å3_per_formula_unit": 4.77, "static_permittivity_tensor": null, "electronic_permittivity_tensor": [[3.55, 0, -0.02], [0, 3.58, 0], [-0.02, 0, 3.32]], "born_charges_e": [{"site": "Y", "mean": 3.6, "tensor": [[3.72, 0, 0.04], [0, 3.7, 0], [0.03, 0, 3.38]]}, {"site": "O1", "mean": -2.36, "tensor": [[-2.8, 0, 0.03], [0, -2.45, 0], [0.03, 0, -1.82]]}, {"site": "O2", "mean": -1.64, "tensor": [[-1.21, 0, 0.02], [0, -1.73, 0], [0.02, 0, -1.98]]}, {"site": "H", "mean": 0.4, "tensor": [[0.29, 0, -0.09], [0, 0.49, 0], [-0.08, 0, 0.42]]}], "infrared_active_frequencies_cm-1": [132, 232, 274, 321, 345, 350, 459, 664, 3808], "permittivity_that_each_adds": null, "other_optical_frequencies_cm-1": [168, 186, 255, 269, 271, 387, 421, 444, 501, 647, 808, 3794], "highest_polar_longitudinal_frequency_cm-1": 3813}, "measured": ["Measured: size of the birefringence 0.01 (at 589 nm)."], "structure": {"cell": {"a": 4.302, "b": 3.639, "c": 5.965, "beta": 108.96}, "sites": [["Y", "2e", 0.1681, 0.25, 0.3111], ["O", "2e", 0.734, 0.25, 0.4493], ["O", "2e", 0.7497, 0.25, 0.9381], ["H", "2e", 0.5198, 0.25, 0.9219]], "relaxed_in": "r²SCAN", "starting_structure": "a calculated one from the Materials Project"}, "ground_state": {"method": "r²SCAN", "program": "dft", "energy_above_hull_meV_per_atom": 0, "magnetic_order": "none"}, "notes_on_the_results": {"notes": ["The static permittivity is too unsure to count as a result. It rests on a polar vibration so soft, at 132 cm⁻¹, that a small error in the forces would change it by more than a fifth. As calculated, the static permittivity would be 45.4 along b, and from 9.55 to 10.3 in the plane of a and c, with a mean of 21.8. The polar vibrations' mean frequency, weighted by what each adds and taken over inverse squares, is only roughly 152 cm⁻¹.", "The lowest optical vibration's kinetic energy is 68% H and 28% O, and the highest one's 94% H.", "The structure's symmetry forbids piezoelectricity.", "The remaining notes are on the crystal's structure and ground state.", "Learned potentials relaxed some other structures of this formula and put them higher, and DFT didn't calculate them, so one may still be lower."]}, "run_times": {"this_property": ["r²SCAN DFPT Γ-point phonons, permittivity and Born charges with their ground state (8 atoms, 96 k-points, further k-points of its own for the field's response): 10 s on 16 vCPUs (AMD EPYC)."]}}